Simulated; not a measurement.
{"formula": "BaSr3Ti4O12", "space_group": "P4/mmm", "property": "vacancy", "of": {"defect": "O vacancy", "site": ["O", "2h", 0.5, 0.5, 0.2522], "charge": 0}, "method": {"name": "r²SCAN supercell, relaxed in a fixed cell", "program": "dft", "known_error": "In 25 pure metals the vacancy's energy was 0.3 eV from the measured one on average and up to 1.1 eV off, and O's in twelve oxides 0.8 eV and up to 1.9; no alloy or metallic compound was checked, and of magnetic compounds only two oxides, whose O vacancies were 0.3 and 0.9 eV too high."}, "notes": ["It is in a supercell of 100 atoms that repeats every 8.8 Å.", "In the compound the chemical potential of O is at most its element's, and wherever it is lower, the vacancy costs less by as much.", "This functional tends to spread electrons that may really be localised, with a distortion and a deep level, and no starting structure was made to localise one.", "Only the neutral defect was calculated, though in a crystal with a gap a charged one may cost less.", "An element's sites are numbered in the order in which the structure lists them.", "The remaining notes are on the crystal's structure and ground state.", "The gap in r²SCAN is typically 20 to 30% too narrow, by our tests."], "caution": "Some of these results are doubtful; see the notes after them.", "values": {"formation_energy_with_its_atom_put_in_its_element_eV": 4.69, "the_same_with_no_atom_moved_eV": 6.4, "element_as": "O₂ molecules", "change_of_net_moment_muB": 0.0}, "structure": {"cell": {"a": 3.929, "c": 15.716}, "sites": [["Ba", "1a", 0, 0, 0], ["Sr", "1b", 0, 0, 0.5], ["Sr", "2g", 0, 0, 0.2524], ["Ti", "2h", 0.5, 0.5, 0.1288], ["Ti", "2h", 0.5, 0.5, 0.3762], ["O", "1c", 0.5, 0.5, 0], ["O", "1d", 0.5, 0.5, 0.5], ["O", "2h", 0.5, 0.5, 0.2522], ["O", "4i", 0, 0.5, 0.1305], ["O", "4i", 0, 0.5, 0.3762]], "relaxed_in": "r²SCAN", "starting_structure": "a calculated one from the Materials Project"}, "ground_state": {"method": "r²SCAN", "program": "dft", "energy_above_hull_meV_per_atom": 4, "magnetic_order": "none"}, "notes_on_the_results": {"notes": ["Of the sites that DFT relaxed, the cheapest is O3.", "Relaxing moves the nearest atoms: 2 Ti by 0.17 Å outwards on average.", "The crystal's gap in r²SCAN is 2.22 eV, and the vacancy leaves 2.0 electrons in the conduction band or near it. Electrons or holes crowd the band of so small a cell, and an estimate of that, 0.22 eV, has been taken off the energy. Even so, the vacancy's energy can lie 0.5 eV from a lone one's.", "A learned potential (PET-OMat) gave DFT its first guesses, and found no other low minimum by pushing the atoms around this vacancy. Also relaxed: O2, 0.04 eV higher (its largest move is O's 0.21 Å and its highest filled level lies about 2.3 eV above the valence band); O5, 0.08 eV higher (its largest move is O's 0.23 Å and its highest filled level lies about 2.4 eV above the valence band); O4, 0.21 eV higher (its largest move is O's 0.25 Å and its highest filled level lies about 2.4 eV above the valence band); O1, 0.38 eV higher."]}, "run_times": {"this_property": ["The learned potential PET-OMat, relaxations of a supercell with a vacancy (99 atoms, 5 defect positions): 1.7 min on 16 vCPUs (AMD EPYC).", "r²SCAN relaxation in a fixed cell, 6 runs (9 k-points): from 35 s to 94 s (both of those: 99 atoms, 6 steps) on 16 vCPUs (AMD EPYC), summing to 6.5 min.", "r²SCAN single point, 18 runs (99 atoms): from 25 s (9 k-points) to 2.5 min (9 k-points, spin-polarised) on 16 vCPUs (AMD EPYC), summing to 25 min.", "r²SCAN single point, 2 runs (20 atoms): 21 s (45 k-points) and 30 s (90 k-points) on 4 vCPUs (AMD EPYC).", "Together these used 8.9 vCPU-hours.", "Its runs, timed or not, include those on the perfect crystal, but not any shared ones behind its element's energy."]}}